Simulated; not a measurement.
{"formula": "LaAgOTe", "space_group": "P4/nmm", "property": "Seebeck coefficient against doping and temperature", "of": {"carriers": "holes"}, "method": {"name": "Boltzmann equation at a constant relaxation time, on r²SCAN's bands with spin–orbit coupling", "program": "The DFT code and BoltzTraP2 26.3.1", "known_error": "In our only tests with gaps over 1 eV in r²SCAN, on three oxides and TiCoSb, whose gaps reach 2.2 eV, it fell short of all 14 measured coefficients, typically by a third."}, "notes": ["BoltzTraP2 interpolated the bands from 202 k-points that symmetry leaves distinct, and misses further points near the edges by about 1 meV.", "Each mass is that of one parabolic band with as many holes and the same conductivity or Seebeck coefficient.", "The values without an axis are for grains of all orientations side by side.", "While one sign of carrier conducts, the coefficient depends on how the relaxation time changes with energy, and not on its length. The second set of values has scattering in proportion to the density of states, which in doped crystals missed measurements by more, nearly always falling short, and sometimes had the wrong sign.", "Doping only moves the Fermi level in the static crystal's bands, which is crude at 10²¹ per cm³. Phonon drag and polarons are left out, and whether the crystal can be so doped or so heated isn't calculated.", "The remaining notes are on the crystal's structure and ground state.", "r²SCAN puts Cu's and Ag's filled d levels too high, so such a compound's gap is typically 0.6 to 1.1 eV too narrow, and can close.", "With spin–orbit coupling a gap in r²SCAN is usually too narrow, so it needn't be nearer the real one than the gap without."], "caution": "Some of these results are doubtful; see the notes after them.", "structure": {"origin_choice": 2, "cell": {"a": 4.236, "c": 9.983}, "sites": [["Ag", "2a", 0.75, 0.25, 0], ["La", "2c", 0.25, 0.25, 0.3838], ["O", "2b", 0.75, 0.25, 0.5], ["Te", "2c", 0.25, 0.25, 0.802]], "relaxed_in": "r²SCAN", "starting_structure": "a calculated one, made by putting other elements into a structure from the Materials Project or the Crystallography Open Database and relaxing it with the learned potential PET-OMat"}, "values": {"net_doping_per_cm3": [1e+18, 1e+19, 1e+20, 1e+21], "seebeck_coefficient_microvolt_per_K": {"300 K": [411, 222, 90, 34], "600 K": [530, 336, 168, 68], "900 K": [608, 411, 229, 98]}, "seebeck_coefficient_with_scattering_by_density_of_states_microvolt_per_K": {"300 K": [340, 155, 27, 7], "600 K": [441, 247, 83, 18], "900 K": [509, 313, 134, 32]}, "seebeck_coefficient_by_axis_microvolt_per_K": {"a": {"300 K": [412, 224, 93, 35], "600 K": [533, 339, 171, 69], "900 K": [611, 414, 232, 100]}, "c": {"300 K": [400, 210, 64, 22], "600 K": [501, 306, 138, 40], "900 K": [571, 374, 193, 59]}}, "conductivity_over_relaxation_time_1e18_per_ohm_m_s": {"300 K": [0.057, 0.55, 4.3, 27], "600 K": [0.045, 0.44, 3.8, 26], "900 K": [0.037, 0.36, 3.4, 25]}, "conductivity_over_relaxation_time_by_axis_1e18_per_ohm_m_s": {"a": {"300 K": [0.076, 0.74, 5.9, 38], "600 K": [0.061, 0.6, 5.3, 37], "900 K": [0.051, 0.51, 4.7, 36]}, "c": {"300 K": [0.018, 0.17, 1.1, 4.5], "600 K": [0.012, 0.12, 0.88, 4.1], "900 K": [0.0085, 0.083, 0.71, 3.7]}}, "undoped_seebeck_coefficient_microvolt_per_K": {"900 K": 302}, "undoped_seebeck_coefficient_with_scattering_by_density_of_states_microvolt_per_K": {"900 K": 916}, "undoped_seebeck_coefficient_by_axis_microvolt_per_K": {"a": {"900 K": 587}, "c": {"900 K": -726}}, "undoped_conductivity_over_relaxation_time_1e18_per_ohm_m_s": {"900 K": 0.00017}, "undoped_conductivity_over_relaxation_time_by_axis_1e18_per_ohm_m_s": {"a": {"900 K": 0.0002}, "c": {"900 K": 0.00011}}, "undoped_carriers_of_each_sign_per_cm3": {"900 K": 3000000000000000.0}, "fermi_level_below_the_valence_band_top_eV": {"300 K": [-0.06, 0.01, 0.12, 0.36], "600 K": [-0.18, -0.06, 0.09, 0.35], "900 K": [-0.34, -0.16, 0.04, 0.33]}, "conductivity_mass_in_electron_masses": {"300 K": [0.5, 0.51, 0.66, 1.1], "600 K": [0.63, 0.64, 0.74, 1.1], "900 K": [0.77, 0.77, 0.83, 1.1]}, "seebeck_mass_in_electron_masses": {"300 K": [0.53, 0.54, 0.69, 1.1], "600 K": [0.67, 0.68, 0.78, 1.2], "900 K": [0.81, 0.82, 0.88, 1.2]}, "highest_power_factor_over_relaxation_time_1e10_W_per_m_K2_s": {"300 K": 3.6, "600 K": 13, "900 K": 24}, "doping_at_that_power_factor_per_cm3": {"300 K": 3e+20, "600 K": 5e+20, "900 K": 7e+20}, "seebeck_coefficient_at_that_power_factor_microvolt_per_K": {"300 K": 57, "600 K": 95, "900 K": 116}, "with_a_coefficient_of_at_least_100_microvolt_per_K": {"highest_power_factor_over_relaxation_time_1e10_W_per_m_K2_s": {"300 K": 3.5, "600 K": 13}, "doping_at_that_power_factor_per_cm3": {"300 K": 8e+19, "600 K": 4e+20}, "seebeck_coefficient_at_that_power_factor_microvolt_per_K": {"300 K": 100, "600 K": 101}}, "gap_of_these_bands_eV": 1.79}, "ground_state": {"method": "r²SCAN", "program": "dft", "energy_above_hull_meV_per_atom": 0, "magnetic_order": "none"}, "notes_on_the_results": {"notes": ["The bands have a gap of 1.79 eV, against a gap of 2.02 eV without spin–orbit coupling. r²SCAN puts empty f bands too low and filled ones too high, so these results would be unreliable if the narrow f bands of La lay near a band edge, which this calculation doesn't tell.", "Within 0.3 eV of their top, the valence bands have maxima at Γ (one valley).", "The undoped values hang on the gap, and the coefficient above all on the assumption that electrons and holes have the same relaxation time. At 900 K they hold only for a perfect crystal, since a real one's defects can outnumber so few carriers. At 900 K the coefficient can be tens of μV/K off, since the sums count no state over 18 kT from the Fermi level. At 300 and 600 K the gap is too wide for the sums to give them.", "The highest power factor is sought among the dopings of 10¹⁷ to 10²¹ per cm³ that give the coefficient the carriers' own sign, and leave the Fermi level within 0.5 eV of the gap. At 300 and 600 K its coefficient is under 100 μV/K in size, so the carriers' own conduction of heat would leave a poor thermoelectric."]}, "run_times": {"this_property": ["r²SCAN+SOC single point with band energies, 3 runs (8 atoms, 64 k-points): from 11 s (bands at 40 k-points) to 31 s (bands at 139 k-points) on 16 vCPUs (Intel Xeon), summing to 65 s.", "BoltzTraP2, band interpolation and Boltzmann transport (8 atoms, 11 bands, 202 irreducible k-points): 4 s on 4 vCPUs (AMD EPYC).", "BoltzTraP2, band interpolation and search for valleys (8 atoms, 11 bands, 202 irreducible k-points): 2 s on 4 vCPUs (AMD EPYC).", "Together these used 18 vCPU-minutes."]}}